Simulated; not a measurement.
{"formula": "Rb2VI5Br", "space_group": "Fmm2", "property": "electric field gradients and quadrupole couplings", "method": {"name": "r²SCAN+U+rVV10 (U = 1 eV on V)", "program": "dft", "known_error": "In our tests on 74 crystals, none a known magnet or with a U, 83 quadrupole couplings lay typically 10% from the measured ones, but small ones can be far off, and in four salts with nearly degenerate d orbitals Fe's Mössbauer splittings were mostly 1.6 to 3 times too large."}, "notes": ["The gradients are for atoms at rest. Vzz is the tensor's principal value of largest size. A coupling is the size of eQVzz/h, for the isotope's tabulated quadrupole moment Q (Stone, IAEA, INDC(NDS)-0833, 2021). A site's number counts its element's sites in the structure's order.", "Spin–orbit coupling is left out, which can move the gradients at and beside I. In our tests it moved some heavy elements' by next to nothing, and Bi's in Bi₂Se₃ by over half.", "The gradients are those of the magnetic state, whose order, uneven filling of the orbitals or slight distortion can give a site a gradient or an asymmetry that the structure's symmetry forbids. Where it makes a site's atoms differ, the largest is given. An NQR line leaves out the hyperfine field of that order, which would split it.", "The remaining notes are on the crystal's structure and ground state.", "r²SCAN+U+rVV10 can choose the wrong magnetic order, or give one to a crystal that really has none.", "With a U, an order of the d orbitals can distort a crystal far more than it really does."], "caution": "The crystal's structure or ground state is in some doubt; see the notes after the results.", "structure": {"cell": {"a": 11.199, "b": 11.93, "c": 10.129}, "sites": [["Rb", "8b", 0.25, 0.25, 0], ["V", "4a", 0, 0, 0.2355], ["I", "4a", 0, 0, 0.51], ["I", "8c", 0, 0.2323, 0.249], ["I", "8d", 0.2469, 0, 0.2518], ["Br", "4a", 0, 0, 0.9974]], "relaxed_in": "r²SCAN+U+rVV10 (U = 1 eV on V)", "starting_structure": "a calculated one from the Alexandria database"}, "values": {"sites": {"Rb": {"Vzz_1e21_V_per_m2": 1.06, "asymmetry": 0.29, "isotope": "87Rb", "quadrupole_coupling_size_MHz": 3.43, "highest_NQR_line_MHz": 1.74}, "V": {"Vzz_1e21_V_per_m2": -6.61, "asymmetry": 0.29, "isotope": "51V", "quadrupole_coupling_size_MHz": 8.31, "highest_NQR_line_MHz": 1.76}, "I1": {"Vzz_1e21_V_per_m2": -36.6, "asymmetry": 0.04, "isotope": "127I", "quadrupole_coupling_size_MHz": 609, "highest_NQR_line_MHz": 183}, "I2": {"Vzz_1e21_V_per_m2": 32.4, "asymmetry": 0.1, "isotope": "127I", "quadrupole_coupling_size_MHz": 540, "highest_NQR_line_MHz": 162}, "I3": {"Vzz_1e21_V_per_m2": 31.2, "asymmetry": 0.78, "isotope": "127I", "quadrupole_coupling_size_MHz": 520, "highest_NQR_line_MHz": 143}, "Br": {"Vzz_1e21_V_per_m2": 17.1, "asymmetry": 0.27, "Vzz_axis": "along c (towards a neighbouring V)", "isotope": "79Br", "quadrupole_coupling_size_MHz": 128, "highest_NQR_line_MHz": 64.8}}}, "ground_state": {"method": "r²SCAN+U+rVV10", "program": "dft", "energy_above_hull_meV_per_atom": 68, "magnetic_order": "antiferromagnetic", "kind_of_order_is_decided_in_this_method": false}, "notes_on_the_results": {"notes": ["By Löwdin's projections, Br's p orbital along the axis of Vzz holds 1.69 electrons, and the two across it 1.87 each on average. These counts move charge from anions to cations, so they compare only between sites with like neighbours, and to about 0.03 electron. In our tests an imbalance of under 0.2 electron followed the gradient poorly.", "At Rb, V, I1, I2 and I3, a coarser mesh of k-points may change the gradient by up to a quarter, or by 0.04 × 10²¹ V/m² where it is small.", "The remaining notes are on the crystal's structure and ground state.", "The crystal's relaxation began in space group I4mm with 9 atoms in the primitive cell, and didn't keep that symmetry.", "The magnetic order is undecided, since the orders that were compared may have ended in different structures or states.", "Against the structure on which the magnetic orders were first compared, the lowest one's relaxation strains the crystal by up to 4.8% and shifts atoms by up to 0.12 Å.", "The electrons with a U may settle in several states, and this is the lowest that a search found in this cell.", "The crystal comes out as a metal with its U, which suits insulators: a U favours moments, and an order of charges or orbitals that would open a gap can be missed.", "Spin–orbit coupling takes the ground state's density of states at the Fermi level from 0.40 to 0.62 per eV per atom. So large a change may come from a sharp peak, and is then unreliable."]}, "run_times": {"this_property": ["r²SCAN+U+rVV10 single point with electric field gradients, 2 runs (18 atoms, spin-polarised): 63 s (144 k-points) and 1.8 min (300 k-points) on 16 vCPUs (AMD EPYC).", "r²SCAN+U+rVV10 single point (18 atoms, 64 k-points, spin-polarised): 82 s on 16 vCPUs (Intel Xeon).", "Together these used 67 vCPU-minutes."]}}